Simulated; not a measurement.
{"material": "amorphous Hf₀.₆La₀.₄O₁.₃₁N₀.₃₃ on GaN", "family": "amorphous insulators on GaN and silicon carbide", "design": {"channel": "GaN", "host": "Hf", "guest": "La", "share": 0.4, "nitrogen": 0.2}, "what": "one cell of amorphous Hf₀.₆La₀.₄O₁.₃₁N₀.₃₃", "formula": "Hf23La15N13O49", "method": "Quenched from the melt with the learned potential PET-MAD, which also gave the vibrations, and relaxed with its cell in r²SCAN (our DFT code). The gap with vibrations is from one snapshot, so its difference from the gap at rest is noisy. A gap is at Γ. It passes over one filled level for every 20 anions, and up to as many empty ones that are spread over fewer than ten atoms. The optical permittivity is from r²SCAN in VASP.", "check_against_measurements": {"summary": "Barriers for holes were compared with 18 photoemission values from three groups, mostly of simple oxides on GaN. A change of insulator within one group's values was 0.63 eV off, against 1.03 eV for predicting no change, but among the metal oxides alone it was hardly better than predicting no change. Barriers for electrons failed the same check (1.6 eV off, no better than no change), and oxynitrides, the interface's own dipole and the other properties are unchecked.", "properties": {"barrier for holes": {"bar": "missed, with an error in a change of 0.63 eV, where 0.5 was allowed and predicting no change gives 1.03", "least_change_taken_as_resolved": "0.65 eV"}}, "failed": {"barrier for electrons": "an error in a change of 1.63 eV, against a bar of 0.50 and 1.60 for predicting no change"}}, "known_limit": "Against 12 measured cases on GaN and SiC, ten of this method's conduction edges were within about 0.8 eV, as often high as low. MgO's was about 3 eV too low, and that of an oxide of Al and Ti 1.5 eV too high. So a change in the barrier for electrons between insulators was no better than predicting none.", "caveats": ["By our own rule, a cell is partly crystallised if its cations' strongest Bragg peak is over half a perfect crystal's. Glassy ones have 0.15 to 0.4 of it, and some lie between.", "The hybrid's gaps of these glasses can miss those of real films by about 2 eV either way. Silica's is 9.9 eV against a measured 8.9 (Afanas'ev and Stesmans, 2000), and MgO's barriers on GaN are 2.3 eV for holes and 0.1 for electrons, against a measured 1.2 and 2.8 (Supardan and colleagues, 2019)."], "quench_ps": 13.8, "partly_crystallised": false, "density_g_cm3": 8.069, "optical_permittivity_zz": 4.703, "gap_ev": {"r2scan": 3.21, "hse06": 4.051, "dielectric_dependent_pbe0": 4.5, "dielectric_dependent_pbe0_with_vibrations": 4.473}, "cations": {"Hf": {"anions_around": 5.87, "median_bond_angstrom": 2.114}, "La": {"anions_around": 7.133, "median_bond_angstrom": 2.53}}, "largest_force_left_ev_angstrom": 0.027, "structure_from_learned_potential": {"lattice_angstrom": [[11.367, 0.0, 0.0], [0.0, 11.367, 0.0], [0.0, 0.0, 11.367]], "sites_fractional": [["La", 0.7652, 0.9988, 0.9949], ["La", 0.3718, 0.02, 0.0181], ["O", 0.1833, 0.9581, 0.7659], ["Hf", 0.8416, 0.22, 0.3921], ["Hf", 0.0496, 0.4782, 0.4175], ["O", 0.219, 0.3846, 0.044], ["La", 0.5791, 0.9405, 0.5293], ["Hf", 0.5568, 0.8176, 0.8591], ["O", 0.7294, 0.4937, 0.4853], ["O", 0.5831, 0.6948, 0.5636], ["La", 0.2877, 0.7806, 0.7425], ["N", 0.9774, 0.6966, 0.8384], ["O", 0.1364, 0.1429, 0.5834], ["Hf", 0.327, 0.8644, 0.3726], ["O", 0.2012, 0.1569, 0.1836], ["O", 0.9459, 0.941, 0.8884], ["N", 0.0881, 0.6794, 0.1005], ["La", 0.3396, 0.4761, 0.2233], ["O", 0.4652, 0.2006, 0.9531], ["O", 0.9719, 0.7687, 0.6081], ["Hf", 0.2585, 0.7569, 0.0673], ["Hf", 0.3287, 0.3157, 0.9223], ["La", 0.7894, 0.6972, 0.5123], ["N", 0.8802, 0.2615, 0.5839], ["O", 0.6123, 0.136, 0.6188], ["O", 0.7383, 0.5883, 0.7188], ["N", 0.9439, 0.118, 0.279], ["O", 0.6985, 0.9675, 0.1903], ["Hf", 0.0964, 0.0551, 0.8905], ["O", 0.2641, 0.635, 0.9238], ["La", 0.5735, 0.2561, 0.1425], ["O", 0.4697, 0.9123, 0.7227], ["Hf", 0.3346, 0.1337, 0.3061], ["O", 0.3186, 0.6804, 0.3717], ["Hf", 0.3045, 0.4302, 0.6589], ["Hf", 0.0085, 0.7983, 0.9856], ["La", 0.5352, 0.3008, 0.4872], ["La", 0.0668, 0.955, 0.5086], ["O", 0.9267, 0.3804, 0.3441], ["Hf", 0.8253, 0.9641, 0.3025], ["O", 0.4499, 0.4177, 0.0456], ["O", 0.3523, 0.8613, 0.1863], ["La", 0.5634, 0.781, 0.1684], ["Hf", 0.7237, 0.4742, 0.3123], ["Hf", 0.8088, 0.4281, 0.6544], ["Hf", 0.937, 0.7001, 0.2232], ["O", 0.0114, 0.1991, 0.8158], ["O", 0.3876, 0.6418, 0.1147], ["O", 0.9298, 0.5368, 0.5554], ["N", 0.6937, 0.2969, 0.3172], ["O", 0.8564, 0.7776, 0.066], ["O", 0.7405, 0.2136, 0.0361], ["O", 0.8227, 0.5655, 0.1929], ["N", 0.1459, 0.9221, 0.031], ["N", 0.435, 0.5034, 0.5495], ["O", 0.4532, 0.0973, 0.1886], ["O", 0.5056, 0.8152, 0.3745], ["Hf", 0.7976, 0.0987, 0.6382], ["Hf", 0.5542, 0.5519, 0.6783], ["O", 0.1974, 0.5948, 0.6848], ["N", 0.5612, 0.5508, 0.2969], ["La", 0.7765, 0.6053, 0.9368], ["O", 0.7972, 0.7834, 0.3303], ["N", 0.7744, 0.055, 0.4487], ["N", 0.3994, 0.036, 0.4443], ["O", 0.7687, 0.3782, 0.8355], ["La", 0.1004, 0.5054, 0.9312], ["O", 0.7366, 0.8193, 0.8496], ["O", 0.0151, 0.6413, 0.3673], ["O", 0.1408, 0.4019, 0.5554], ["O", 0.2453, 0.8658, 0.5382], ["O", 0.9457, 0.0017, 0.6636], ["O", 0.5687, 0.9331, 0.9911], ["O", 0.6298, 0.3854, 0.6554], ["O", 0.1927, 0.9815, 0.3261], ["O", 0.4051, 0.2941, 0.318], ["O", 0.1981, 0.3515, 0.7873], ["O", 0.1566, 0.4265, 0.2923], ["Hf", 0.8667, 0.2559, 0.9168], ["Hf", 0.882, 0.8542, 0.7445], ["O", 0.2459, 0.1508, 0.9083], ["N", 0.769, 0.1245, 0.8157], ["O", 0.9757, 0.4467, 0.7487], ["N", 0.4221, 0.4424, 0.807], ["Hf", 0.0264, 0.6118, 0.6837], ["O", 0.9974, 0.1235, 0.0372], ["Hf", 0.4781, 0.6353, 0.4289], ["Hf", 0.4375, 0.574, 0.9478], ["La", 0.3233, 0.0742, 0.6428], ["Hf", 0.0803, 0.0215, 0.1826], ["N", 0.5915, 0.668, 0.978], ["O", 0.7513, 0.8871, 0.6282], ["O", 0.984, 0.8817, 0.2484], ["O", 0.3751, 0.2697, 0.6216], ["Hf", 0.057, 0.278, 0.663], ["O", 0.9511, 0.3883, 0.0097], ["O", 0.3721, 0.8285, 0.9369], ["La", 0.0437, 0.3016, 0.169], ["La", 0.599, 0.2431, 0.8014], ["O", 0.469, 0.672, 0.7812]]}, "structure_after_r2scan": {"lattice_angstrom": [[11.466, 0.272, 0.055], [0.272, 11.172, -0.151], [0.055, -0.151, 11.502]], "sites_fractional": [["La", 0.7565, 0.007, 0.0071], ["La", 0.3673, 0.0325, 0.0289], ["O", 0.1803, 0.9626, 0.7585], ["Hf", 0.8411, 0.213, 0.3957], ["Hf", 0.0553, 0.443, 0.4168], ["O", 0.1987, 0.3873, 0.0559], ["La", 0.5762, 0.9375, 0.5417], ["Hf", 0.5573, 0.82, 0.8653], ["O", 0.7187, 0.4967, 0.4954], ["O", 0.5894, 0.707, 0.5503], ["La", 0.2933, 0.7835, 0.7419], ["N", 0.9802, 0.6941, 0.8373], ["O", 0.1283, 0.1422, 0.5836], ["Hf", 0.3223, 0.8829, 0.3613], ["O", 0.1965, 0.1304, 0.1842], ["O", 0.941, 0.9351, 0.8997], ["N", 0.115, 0.6788, 0.101], ["La", 0.2917, 0.508, 0.2235], ["O", 0.4556, 0.2013, 0.9426], ["O", 0.9719, 0.7617, 0.6118], ["Hf", 0.2642, 0.767, 0.0573], ["Hf", 0.3185, 0.3179, 0.9285], ["La", 0.8011, 0.7004, 0.5029], ["N", 0.8808, 0.2597, 0.582], ["O", 0.6099, 0.1354, 0.6204], ["O", 0.7498, 0.6022, 0.7042], ["N", 0.9426, 0.1028, 0.2773], ["O", 0.7039, 0.9218, 0.2019], ["Hf", 0.0917, 0.0519, 0.8896], ["O", 0.2692, 0.6398, 0.9166], ["La", 0.5591, 0.2888, 0.1502], ["O", 0.4759, 0.9102, 0.721], ["Hf", 0.3137, 0.1915, 0.3041], ["O", 0.324, 0.6829, 0.3527], ["Hf", 0.3102, 0.4371, 0.6667], ["Hf", 0.0028, 0.7927, 0.9978], ["La", 0.5345, 0.3083, 0.4858], ["La", 0.0619, 0.9362, 0.5172], ["O", 0.9242, 0.3673, 0.3337], ["Hf", 0.8345, 0.9586, 0.3033], ["O", 0.4252, 0.4214, 0.0489], ["O", 0.3557, 0.8753, 0.1798], ["La", 0.5583, 0.772, 0.1654], ["Hf", 0.7301, 0.4744, 0.3279], ["Hf", 0.8077, 0.4268, 0.651], ["Hf", 0.9736, 0.6951, 0.2338], ["O", 0.006, 0.2017, 0.8158], ["O", 0.391, 0.647, 0.1099], ["O", 0.9356, 0.5334, 0.5391], ["N", 0.6925, 0.2946, 0.3265], ["O", 0.8852, 0.6804, 0.0744], ["O", 0.7283, 0.224, 0.036], ["O", 0.8408, 0.6071, 0.2999], ["N", 0.1462, 0.9197, 0.02], ["N", 0.4362, 0.5171, 0.5518], ["O", 0.436, 0.1429, 0.1855], ["O", 0.4988, 0.8247, 0.3766], ["Hf", 0.7962, 0.0937, 0.6417], ["Hf", 0.5671, 0.569, 0.66], ["O", 0.2003, 0.6017, 0.6873], ["N", 0.5768, 0.5634, 0.2916], ["La", 0.7833, 0.5925, 0.9199], ["O", 0.9231, 0.8164, 0.374], ["N", 0.7793, 0.0506, 0.4498], ["N", 0.361, 0.0623, 0.4188], ["O", 0.7658, 0.3843, 0.8313], ["La", 0.0914, 0.5108, 0.9342], ["O", 0.7382, 0.8238, 0.8614], ["O", 0.0871, 0.5798, 0.3222], ["O", 0.1386, 0.408, 0.5688], ["O", 0.261, 0.8737, 0.5345], ["O", 0.9439, 0.9951, 0.6748], ["O", 0.568, 0.9395, 0.9974], ["O", 0.6307, 0.392, 0.6571], ["O", 0.148, 0.9129, 0.3141], ["O", 0.4107, 0.3387, 0.3172], ["O", 0.1943, 0.3542, 0.7893], ["O", 0.1723, 0.3378, 0.3214], ["Hf", 0.859, 0.2559, 0.9185], ["Hf", 0.8798, 0.8492, 0.7552], ["O", 0.2294, 0.1542, 0.9214], ["N", 0.767, 0.1251, 0.818], ["O", 0.9678, 0.4494, 0.7456], ["N", 0.4141, 0.4312, 0.8149], ["Hf", 0.0304, 0.6031, 0.6768], ["O", 0.9801, 0.132, 0.0308], ["Hf", 0.4784, 0.642, 0.4203], ["Hf", 0.4378, 0.5721, 0.9441], ["La", 0.3135, 0.0786, 0.627], ["Hf", 0.0779, 0.0027, 0.1818], ["N", 0.5932, 0.6621, 0.9726], ["O", 0.7504, 0.892, 0.6338], ["O", 0.9459, 0.8799, 0.157], ["O", 0.3733, 0.2749, 0.6113], ["Hf", 0.0575, 0.2814, 0.6719], ["O", 0.9363, 0.3985, 0.01], ["O", 0.3803, 0.8344, 0.9313], ["La", 0.0358, 0.2885, 0.1573], ["La", 0.5907, 0.2505, 0.801], ["O", 0.4776, 0.6692, 0.7781]]}, "run_times": ["r²SCAN and HSE06 on the channel's crystal in our DFT code (4 atoms): 11 s on 16 vCPUs (Intel Xeon).", "melt, quench and vibrations of the glass with PET-MAD, 6 runs (100 atoms): 1,857 to 4,046 s each on 4 vCPUs (AMD EPYC).", "r²SCAN relaxation of the glass in our DFT code, 6 runs (100 atoms): 203 to 809 s each on 16 vCPUs (Intel Xeon).", "levels of the glass in our DFT code, once with HSE06 and twice with dielectric-dependent PBE0, 6 runs (100 atoms): 715 to 841 s each on 16 vCPUs (Intel Xeon).", "melt and quench of the insulator on the channel with PET-MAD, 10 runs (282 atoms): 498 to 2,034 s each on 16 vCPUs (AMD EPYC, Intel Xeon).", "r²SCAN relaxation of the stack in our DFT code, 10 runs (372 atoms): 534 to 1,043 s each on 16 vCPUs (AMD EPYC, Intel Xeon)."]}